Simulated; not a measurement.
{"material": "amorphous SiO₂/largely crystalline HfO₂ with an oxide layer of 75% Ho and 25% Ba", "family": "dipole layers between amorphous silica and largely crystalline hafnia", "design": {"dopant": "Ba", "codopant": "Ho", "share": 75}, "added_cations_1e14_per_cm2": {"Ba": 1.81, "Ho": 5.44}, "method": "Learned potentials made this structure. NEP89 quenched the two films, and PET-MAD relaxed them, and then, with every mass set to 25 u, melted the middle of the stack at 5000 K, held it at 3200 K for 4.5 ps, cooled it to 1400 K in 9 ps and then to 100 K, and relaxed it. r²SCAN in our DFT code at 500 eV (PAW, Γ point, dipole correction) then relaxed it for up to 12 steps, towards 0.12 eV/Å. Atoms tagged 0 stayed where the potentials put them, and those tagged 2 moved as one body. The undoped stacks' and crystalline oxides' values were calculated beforehand in our DFT code, with the same PAW files. A threshold shift is the vacuum step of a blank, which is the same stack with a layer of HfO₂, less this stack's. The learned potential is poor for open 4f shells, so it melted Y in place of Ho, and only the DFT relaxation tells the two apart. There Ho is trivalent, with its 4f electrons held in the core, so their levels are left out of the gap.", "check_against_measurements": "This method missed its check: for six elements, differences between mean shifts were 0.32 V off, where 0.25 was allowed and predicting no change gives 0.44. That supports a large change's direction, and not its size. The other quantities are unchecked. No measured shift was compared for Ba. No measured shift was compared for Ho.", "limits": "There is no silicon channel, gate metal or fixed charge, and the layer was put at the interface by hand. The potentials have no explicit long-range electrostatics. PET-MAD's energies favour large dipoles more than r²SCAN's do, so it probably exaggerates differences between layers. The slab's free faces can set its gap. The melt's height is fixed by an assumed volume for each oxide, which the added thickness mostly repeats.", "note": "This is one small glass. Its step scatters from glass to glass by 0.6 to 1.2 V, depending on the layer, so only the mean of many is a prediction. A state's shares are as our DFT code divides it among the atoms, and another division would give other shares.", "caution": "Some of these results are doubtful; see the notes after them.", "zero_of_the_shifts": "The blank only adds HfO₂ to HfO₂, which should shift nothing, yet its vacuum step lies 0.26 ± 0.05 V from that of the stack with no layer, for an unknown cause. So the zero of these shifts is unsure by about that much, and those from the blank were mostly more negative than the measured ones.", "threshold_shift_of_all_cells_V": {"mean": -0.553, "standard_error": 0.078, "cells": 128, "mean_from_the_stack_with_no_layer": -0.289}, "r2SCAN": {"vacuum_step_hafnia_less_silica_eV": 0.135, "slab_gap_eV": 3.769, "highest_filled_state_shares": {"O": 0.95, "Si": 0.0, "Hf": 0.05, "Ba": 0.0, "Ho": 0.0}, "lowest_empty_state_shares": {"O": 0.62, "Si": 0.06, "Hf": 0.07, "Ba": 0.05, "Ho": 0.2}, "threshold_shift_V": -2.063, "largest_force_left_eV_per_angstrom": 0.415, "dopants": {"Ba": {"effective_coordination_number": 5.74, "oxygen_bond_angstrom": 2.66, "share_of_its_oxygens_on_Si": 0.45, "share_of_its_oxygens_on_Hf": 0.73}, "Ho": {"effective_coordination_number": 5.28, "oxygen_bond_angstrom": 2.257, "share_of_its_oxygens_on_Si": 0.22, "share_of_its_oxygens_on_Hf": 0.78}}, "Si_O_Si_bridges": 45, "oxygens_on_one_Si": 6, "O_O_bonds": 0}, "structure_from_the_learned_potentials": {"cell_angstrom": [10.5, 10.5, 29.0], "elements": "O O O O Si O O Si Si Si O O Si O O O O Si Si O O O O O Si Si O Si O O O O O Si Si Si O Si Si Si Si O O O O O O Si O O O O O O O O O O Si Si Si O O Si O O Si O O O Si O O O O O Hf O O Hf O O O O Hf O O O O O O O Hf O Hf O Hf O O Hf O O Hf Hf Hf Hf O Hf Hf O O Hf O O Hf O O O O O O Hf Hf O Hf O O O O O Hf Hf Hf O O Hf O Hf O O Hf O O O O O O Ba O Ho O O Ho O O O O Ho Ba Ho Ho Ho O", "tags": "1011010000011000100100010110010101111111100011011001010111101110100100012111122221221221111122111222111211122112121221212111211212122222122112221111111111111111111", "positions_angstrom": [[2.394, 5.737, 10.359], [8.428, 9.501, 7.232], [1.222, 2.72, 9.428], [8.984, 8.437, 11.602], [6.46, 1.243, 5.755], [8.63, 0.235, 10.449], [7.334, 5.438, 5.472], [0.918, 10.482, 6.269], [5.293, 10.36, 8.0], [8.407, 6.592, 5.93], [3.147, 2.494, 5.838], [7.388, 5.458, 14.485], [8.712, 9.152, 10.214], [2.041, 4.934, 5.808], [6.105, 4.55, 7.722], [6.341, 0.931, 7.348], [5.29, 10.362, 9.611], [0.314, 2.493, 8.082], [7.405, 8.448, 7.927], [1.309, 10.487, 10.017], [0.814, 1.424, 6.992], [8.409, 8.034, 5.1], [5.873, 8.886, 7.539], [5.059, 5.28, 9.942], [0.693, 5.272, 6.676], [5.073, 10.294, 11.23], [5.436, 1.318, 11.747], [3.574, 0.929, 5.883], [9.287, 2.164, 8.475], [4.94, 2.76, 9.61], [3.861, 0.274, 7.359], [3.499, 10.041, 11.473], [2.281, 0.068, 5.371], [0.957, 9.248, 9.052], [2.322, 5.211, 11.885], [9.668, 6.944, 11.844], [1.298, 3.362, 15.473], [1.281, 6.551, 9.505], [8.819, 1.778, 9.993], [7.261, 6.36, 13.158], [1.978, 0.023, 11.533], [7.872, 6.982, 7.423], [10.147, 10.115, 5.321], [5.003, 0.852, 5.085], [5.917, 9.37, 12.188], [1.906, 8.043, 9.514], [0.218, 3.897, 7.341], [5.978, 2.506, 10.841], [1.858, 1.631, 11.835], [9.927, 5.966, 5.905], [1.153, 6.205, 7.904], [3.784, 4.437, 12.105], [7.592, 0.254, 5.095], [2.305, 6.019, 13.255], [3.555, 4.084, 7.849], [7.384, 2.407, 10.114], [6.177, 3.768, 11.84], [7.457, 7.803, 13.864], [0.928, 2.691, 11.032], [6.264, 4.364, 6.09], [5.215, 5.034, 11.536], [9.941, 8.799, 9.276], [10.457, 6.445, 10.48], [4.898, 4.13, 8.762], [9.84, 2.342, 11.135], [6.743, 2.852, 5.64], [3.355, 4.049, 6.223], [1.186, 4.047, 11.874], [0.94, 9.397, 7.473], [4.732, 4.597, 5.535], [8.635, 9.6, 5.622], [7.416, 8.526, 9.529], [4.499, 9.503, 22.099], [0.625, 9.801, 15.719], [4.644, 3.106, 15.923], [8.604, 4.317, 20.149], [7.827, 6.973, 15.999], [7.268, 0.757, 23.859], [1.97, 9.501, 21.893], [0.728, 2.504, 23.481], [7.268, 7.759, 23.871], [8.248, 7.67, 18.025], [7.268, 4.252, 23.865], [4.825, 4.257, 23.908], [3.856, 7.501, 16.591], [4.824, 7.751, 23.91], [4.503, 2.506, 22.094], [6.315, 7.424, 19.742], [7.748, 5.304, 17.203], [6.167, 0.372, 15.705], [2.352, 3.762, 17.879], [0.377, 5.754, 18.841], [5.973, 2.504, 23.488], [9.746, 9.503, 22.102], [2.511, 2.556, 19.542], [8.478, 9.041, 15.864], [4.285, 4.189, 17.607], [4.826, 0.756, 23.91], [7.219, 6.012, 21.91], [5.972, 9.503, 23.491], [3.779, 6.194, 18.189], [9.102, 7.592, 20.329], [7.941, 0.282, 16.822], [0.723, 6.004, 23.484], [8.993, 2.401, 19.54], [2.588, 9.548, 19.359], [6.555, 10.229, 18.363], [3.385, 7.754, 22.379], [5.967, 6.005, 23.491], [8.032, 2.152, 17.888], [2.351, 0.7, 17.928], [8.632, 7.755, 22.392], [3.389, 4.344, 20.288], [7.218, 9.505, 21.906], [4.692, 6.231, 19.925], [4.502, 6.006, 22.091], [10.08, 4.258, 23.912], [5.834, 7.573, 16.107], [2.021, 7.757, 23.857], [9.178, 1.348, 15.63], [9.748, 6.007, 22.098], [0.584, 6.946, 20.228], [7.818, 9.224, 19.508], [3.189, 0.721, 20.297], [3.388, 4.255, 22.376], [3.383, 5.474, 15.9], [8.519, 0.613, 20.315], [1.975, 2.506, 21.893], [4.4, 2.434, 18.612], [2.021, 4.251, 23.85], [10.325, 8.524, 17.024], [3.39, 0.754, 22.376], [8.636, 4.256, 22.391], [10.081, 0.755, 23.911], [9.75, 2.508, 22.098], [0.726, 9.501, 23.483], [3.161, 7.712, 20.291], [8.638, 0.755, 22.388], [2.021, 0.752, 23.847], [1.756, 7.506, 16.489], [7.691, 5.906, 19.098], [1.972, 6.01, 21.897], [10.079, 7.752, 23.915], [7.223, 2.51, 21.904], [9.306, 10.02, 18.146], [8.378, 5.968, 12.039], [1.225, 9.69, 12.656], [9.342, 10.131, 13.622], [0.871, 8.546, 18.995], [1.646, 8.079, 14.201], [0.4, 2.321, 18.977], [5.78, 6.25, 12.423], [0.692, 1.544, 16.688], [9.898, 6.756, 16.073], [5.867, 4.894, 18.989], [10.454, 7.2, 13.179], [3.7, 8.579, 14.823], [5.734, 9.102, 14.366], [7.337, 3.284, 15.555], [1.138, 5.36, 16.805], [3.116, 3.942, 14.505], [4.683, 0.669, 17.429], [3.898, 9.072, 17.936]]}, "structure_after_r2SCAN": {"cell_angstrom": [10.5, 10.5, 29.0], "elements": "O O O O Si O O Si Si Si O O Si O O O O Si Si O O O O O Si Si O Si O O O O O Si Si Si O Si Si Si Si O O O O O O Si O O O O O O O O O O Si Si Si O O Si O O Si O O O Si O O O O O Hf O O Hf O O O O Hf O O O O O O O Hf O Hf O Hf O O Hf O O Hf Hf Hf Hf O Hf Hf O O Hf O O Hf O O O O O O Hf Hf O Hf O O O O O Hf Hf Hf O O Hf O Hf O O Hf O O O O O O Ba O Ho O O Ho O O O O Ho Ba Ho Ho Ho O", "tags": "1011010000011000100100010110010101111111100011011001010111101110100100012111122221221221111122111222111211122112121221212111211212122222122112221111111111111111111", "positions_angstrom": [[2.427, 5.458, 10.141], [8.428, 9.501, 7.232], [1.208, 2.706, 9.445], [8.972, 8.165, 11.512], [6.46, 1.243, 5.755], [8.955, 0.094, 10.44], [7.334, 5.438, 5.472], [0.918, 10.482, 6.269], [5.293, 10.36, 8.0], [8.407, 6.592, 5.93], [3.147, 2.494, 5.838], [7.423, 4.811, 14.246], [8.829, 9.011, 10.185], [2.041, 4.934, 5.808], [6.105, 4.55, 7.722], [6.341, 0.931, 7.348], [5.185, 10.311, 9.604], [0.314, 2.493, 8.082], [7.405, 8.448, 7.927], [1.312, 10.418, 9.965], [0.814, 1.424, 6.992], [8.409, 8.034, 5.1], [5.873, 8.886, 7.539], [5.035, 5.222, 9.964], [0.693, 5.272, 6.676], [4.97, 10.186, 11.228], [5.3, 1.224, 11.726], [3.574, 0.929, 5.883], [9.287, 2.164, 8.475], [4.978, 2.699, 9.512], [3.861, 0.274, 7.359], [3.395, 9.976, 11.543], [2.281, 0.068, 5.371], [1.005, 9.137, 9.038], [2.395, 5.203, 11.742], [9.665, 6.688, 11.811], [0.918, 2.679, 15.081], [1.347, 6.455, 9.49], [8.873, 1.656, 9.989], [7.317, 5.881, 13.061], [1.87, -0.025, 11.515], [7.872, 6.982, 7.423], [10.147, 10.115, 5.321], [5.003, 0.852, 5.085], [5.835, 9.205, 12.104], [1.981, 7.954, 9.526], [0.218, 3.897, 7.341], [5.942, 2.328, 10.767], [1.809, 1.607, 11.837], [9.927, 5.966, 5.905], [1.153, 6.205, 7.904], [3.741, 4.281, 12.1], [7.592, 0.254, 5.095], [2.471, 6.471, 12.66], [3.555, 4.084, 7.849], [7.341, 1.985, 10.12], [6.186, 3.609, 11.719], [7.437, 7.294, 13.805], [0.889, 2.715, 11.05], [6.264, 4.364, 6.09], [5.174, 4.856, 11.537], [10.016, 8.565, 9.229], [10.558, 6.283, 10.486], [4.898, 4.13, 8.762], [9.797, 2.396, 11.117], [6.743, 2.852, 5.64], [3.355, 4.049, 6.223], [1.229, 4.04, 11.942], [0.94, 9.397, 7.473], [4.732, 4.597, 5.535], [8.635, 9.6, 5.622], [7.446, 8.588, 9.513], [3.961, 8.522, 21.816], [0.382, 9.273, 15.472], [4.174, 2.128, 15.502], [8.076, 3.415, 19.904], [7.54, 6.233, 15.94], [6.73, -0.224, 23.576], [1.432, 8.52, 21.61], [0.19, 1.523, 23.198], [6.729, 6.778, 23.587], [7.314, 6.835, 17.865], [6.729, 3.271, 23.582], [4.286, 3.276, 23.624], [3.542, 6.644, 16.293], [4.286, 6.77, 23.627], [3.965, 1.525, 21.811], [5.555, 6.328, 19.611], [7.372, 4.481, 17.002], [5.987, -0.465, 15.467], [1.852, 2.705, 17.476], [0.146, 4.763, 18.622], [5.434, 1.523, 23.205], [9.208, 8.522, 21.819], [2.046, 1.542, 19.228], [8.316, 8.309, 15.799], [3.792, 3.142, 17.205], [4.287, -0.225, 23.627], [6.68, 5.031, 21.627], [5.433, 8.522, 23.208], [3.079, 5.202, 17.763], [8.548, 6.615, 20.007], [7.596, -0.486, 16.767], [0.184, 5.023, 23.201], [8.554, 1.524, 19.362], [2.166, 8.595, 19.106], [6.094, 9.374, 18.119], [2.846, 6.773, 22.096], [5.429, 5.024, 23.208], [7.508, 1.346, 17.762], [1.871, -0.328, 17.689], [8.093, 6.774, 22.109], [2.876, 3.322, 19.967], [6.679, 8.524, 21.623], [3.96, 5.17, 19.578], [3.963, 5.025, 21.808], [9.542, 3.277, 23.629], [5.459, 6.65, 15.631], [1.483, 6.776, 23.574], [8.877, 0.695, 15.664], [9.209, 5.026, 21.815], [0.141, 6.002, 19.949], [7.315, 8.345, 19.326], [2.73, -0.231, 20.033], [2.849, 3.274, 22.093], [3.044, 4.611, 15.422], [7.997, -0.273, 20.063], [1.436, 1.525, 21.61], [3.91, 1.393, 18.173], [1.483, 3.27, 23.567], [10.113, 7.894, 16.749], [2.851, -0.227, 22.093], [8.097, 3.275, 22.108], [9.542, -0.226, 23.627], [9.212, 1.527, 21.815], [0.188, 8.52, 23.2], [2.51, 6.671, 20.007], [8.1, -0.226, 22.105], [1.482, -0.229, 23.564], [1.504, 6.814, 15.966], [7.033, 5.02, 18.913], [1.433, 5.029, 21.614], [9.54, 6.771, 23.631], [6.685, 1.529, 21.621], [8.856, 9.03, 18.073], [8.406, 5.654, 11.866], [1.027, 9.673, 12.583], [9.008, 9.637, 13.624], [0.46, 7.596, 18.679], [1.596, 8.005, 14.01], [-0.046, 1.388, 18.725], [5.784, 6.031, 12.419], [0.435, 0.933, 16.448], [9.588, 6.022, 16.23], [5.253, 3.95, 18.536], [10.356, 6.929, 13.207], [3.531, 8.402, 15.023], [5.512, 8.371, 14.126], [7.012, 2.573, 15.381], [0.912, 4.661, 16.532], [2.743, 2.991, 14.126], [4.258, -0.439, 17.027], [3.564, 8.05, 17.802]]}, "notes_on_the_results": {"known_limit": "Where our DFT code holds a lanthanide's 4f shell in the core, it uses pslibrary's PAW files with an added f projector. That projector was set by agreement with VASP, so a repeat in VASP isn't wholly independent. "}, "run_times": ["melt and quench of 2 cells with the learned potential PET-MAD, 64 runs (163 atoms): 2,783 to 5,676 s each on 4 vCPUs (AMD EPYC, Intel Xeon).", "r²SCAN relaxation in our DFT code, 128 runs (163 atoms): 131 to 1,271 s each on 16 vCPUs (AMD EPYC, Intel Xeon).", "HSE06 single point in our DFT code, 4 runs (163 atoms): 660 to 1,453 s each on 16 vCPUs (Intel Xeon)."]}